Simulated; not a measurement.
{"what": "Modifying a surface, as before an etch: added HBr, on bare amorphous HfO₂", "coverage": "9 HBr molecules in the cell, which is 7.5 per nm²", "series": "The coverage changes, through 1, 3, 6, 9 and 12 in the cell.", "method": "Plane-wave PAW DFT in our DFT code, with a smooth cutoff centred on 570 eV, a Γ-centred 2×2 mesh, a dipole correction, and Gaussian smearing of 0.02 eV, extrapolated to zero. Slabs and gases were relaxed in r²SCAN+rVV10. RPBE, rev-vdW-DF2 and HSE06 are single points on the r²SCAN+rVV10 structures and lattice, and of those only rev-vdW-DF2 has dispersion. The cell keeps the untreated lattice, so a modified layer can be strained. Energies have no zero-point, thermal or spin–orbit terms, and none is a barrier. Each slab's energy had a search for lower electronic states, spin-polarised ones included (a lighter one in HSE06). Each gas is the lowest of a few shapes, in each functional's own lowest spin, which needn't be the measured ground state.", "starting_surface": "Hf₂₈H₆O₅₉, over 119.5 Å². The slab was cut from a glass that the learned potential PET-MAD-S 1.6 quenched from the melt, and that r²SCAN+rVV10 relaxed to zero stress. Its lower part is held, and carries three split water molecules. That potential placed the water, and annealed the slab, and r²SCAN+rVV10 then chose among several forms. This is one patch of 1.2 nm² of one glass, whose sites differ from each other and from other patches'.", "search": "Basin hopping with short anneals, on the learned potentials PET-MAD-XS and PET-MAD-S (1.6), which have no spin, tried 11,784 structures, with the added atoms on the surface, in its bonds and beneath it. From the lowest, 200 more were tried on another learned potential. The lowest structures at a neighbouring coverage (after a further search) and with other added elements were also tried here, first on a learned potential. The structure shown was missed by this coverage's own search, and found by a further search from a neighbouring coverage's lowest. The surface's own atoms could move, but none was added or lost. A structure didn't count if a molecule had come off (but for a hydride that hydrogen bonds hold), if two like added atoms had bonded, if one lay among the held atoms, or if it stood over 6 Å above the starting top. DFT calculated 28 of them and relaxed 24, with PET-MAD-S choosing the optimiser's steps. The lowest in this cell needn't be the real surface's form, nor one that it can reach.", "known_errors": "This surface's values haven't been checked against measurements. On elemental metals, r²SCAN+rVV10 overbound 14 measured adatoms by a mean 12% of their bonds (0.41 eV), and RPBE erred by 5%. Against nine measured enthalpies of reactions among main-group gases, the bare electronic energies were off by a mean 2% (0.16 eV) in r²SCAN+rVV10, 8% in RPBE, 5% in rev-vdW-DF2 and 2% in HSE06. Against four of tungsten's fluorides, which also lack spin–orbit coupling, r²SCAN+rVV10 overbound by a mean 7% (0.9 eV). Removal energies haven't been checked against measurements, and aren't etch rates. They can jump by several eV between coverages, with how well the hole heals. Of about 1,600 whose remaining atoms another calculation also reached, a fifth were over 10% lower with the rest in its lowest known form. RPBE's removal energies can be far below the others'. In one test each on Si, TiN and HfO₂, relaxing the slabs in RPBE at its own volume raised them by 1, 5 and 19% (up to 0.65 eV), which closed under a fifth of that difference. A second search, twice as hard and from another seed, ended over 0.05 eV a cell above or below the first in 3 of 78 plain overlayers, and in 33 of 76 rebuilt layers. Those 33 differed by a median 3% of the mean reaction energy (0.04 eV), and four by over 10%. On the same structures and one k-point, VASP differed from our DFT code by a mean 0.7% in both 173 reaction energies (0.01 eV) and 100 removal energies (0.03 eV). Lower structures can still have been missed. A rebuilt layer's shift of levels depends on the structure that its search ended in, which all the methods share. In 76 such layers a second search moved it by a mean 22% (0.24 eV) in r²SCAN+rVV10, and by up to 2 eV, with a change of sign. It moved 78 plain overlayers' shifts by a mean 4%, and seven of those by 0.05 to 0.5 eV.", "lowest_structure_in_r²SCAN+rVV10": "Back bonds broken in the cell: 8. Added atoms that lie beneath a neighbour, other than H on N, O or a halogen: 1. Atoms other than H, N, O, S and halogens that lie over 1.2 Å from the starting places that they best match: 1 Hf (up to 5.3 Å; 1 lifted by over 1.5 Å, and at most 3.0). Still whole: 0 of the 9 HBr. New bonds among the surface's own atoms: 4 Hf–O. Formed, and still on the surface: 2 H₂O (2 bonded to an atom of the surface).", "reaction_energies_eV (negative is downhill)": [{"reaction": "HBr(g) → HBr(surface, split or whole)", "mean_from_the_starting_surface": {"r²SCAN+rVV10": -1.44, "RPBE": -0.63, "rev-vdW-DF2": -1.22, "HSE06": -1.12}, "methods_on_its_sign": "they agree", "mean_from_6_to_9_in_the_cell": {"r²SCAN+rVV10": -0.83, "RPBE": -0.09, "rev-vdW-DF2": -0.66, "HSE06": -0.56}}], "taking_off_an_atom": {"about": "The energy to take one atom of the surface into the gas, alone or with ligands from within 5 Å. PET-MAD-S ranked up to 12 unlike atoms that have enough within that reach, mostly with only their own and the nearest others, and DFT relaxed what the easiest of those left behind. That had no further search, so each value is an upper bound on its reaction's energy in this cell. A lone atom was taken from a modified site. Bonds and moves are net changes, since a like atom can drop into the hole. Only these products were tried.", "from_this_surface": [{"leaves_as": "HfBr₄(g)", "its_unpaired_electrons_in_r²SCAN+rVV10": 0, "energy_eV": {"r²SCAN+rVV10": 2.67, "RPBE": 0.18, "rev-vdW-DF2": 2.2, "HSE06": 1.41}, "methods_on_the_sign": "they agree", "bonds_cut": {"Hf–O": 2, "Hf–Br": 1}, "net_bonds_gained_by_the_rest": {"Hf–O": 1, "Hf–Br": -2}, "its_ligands": "It had 4 of its 4 ligands already.", "atoms_tried": 4, "largest_move_of_the_rest_Å": 1.29, "with_the_rest_in_its_lowest_known_form": {"about": "Another calculation reached a lower structure of the remaining atoms, by taking HfBr₄ off the surface with added HBr (9 in the cell), in another structure of that surface. Getting there from this one may take several hops, which weren't calculated.", "energy_eV": {"r²SCAN+rVV10": 1.75, "RPBE": -0.72, "rev-vdW-DF2": 1.33, "HSE06": 0.55}}}, {"leaves_as": "H₂O(g)", "its_unpaired_electrons_in_r²SCAN+rVV10": 0, "energy_eV": {"r²SCAN+rVV10": 0.86, "RPBE": 0.08, "rev-vdW-DF2": 0.67, "HSE06": 0.53}, "methods_on_the_sign": "they agree", "bonds_cut": {"Hf–O": 1}, "its_ligands": "It had 2 of its 2 ligands already.", "atoms_tried": 10, "largest_move_of_the_rest_Å": 0.34}]}, "the_modified_layer": {"about": "All in r²SCAN+rVV10, as means over each group. For the surface's own atoms, two numbers are the values before and after the modification. Bonds are judged by distance. A back bond joins two of the starting surface's atoms, other than H and terminal groups, and counts as broken once it's 25% longer or another atom has gone into it. ICOHP (more negative for a stronger covalent bond, and not a bond energy) and the bond order ICOBI come from our DFT code's own, still provisional projection, and compare only between bonds of the same elements. Bader's charges are left out where their basins are in doubt. Löwdin's depend on the projection, and show only trends.", "added_atoms": [{"atoms": "5 Br, bonded to 1 Hf", "height_over_those_Å": 1.24, "Bader_charge_e": -0.62, "Löwdin_charge_e": -0.31, "Br–Hf": {"length_Å": 2.58, "range_Å": [2.49, 2.7], "ICOHP_eV": -4.53, "ICOBI": 0.85}}, {"atoms": "3 Br, bonded to 2 Hf", "height_over_those_Å": 1.71, "Bader_charge_e": -0.66, "Löwdin_charge_e": -0.33, "Br–Hf": {"length_Å": 2.885, "range_Å": [2.66, 3.18], "ICOHP_eV": -2.44, "ICOBI": 0.42}}, {"atoms": "1 Br, bonded to 2 Hf, with at least one of those over 0.6 Å above it", "height_over_those_Å": 0.44, "Bader_charge_e": -0.66, "Löwdin_charge_e": -0.3, "Br–Hf": {"length_Å": 2.784, "range_Å": [2.72, 2.85], "ICOHP_eV": -2.61, "ICOBI": 0.41}}, {"atoms": "9 H, bonded to 1 O", "height_over_those_Å": 0.51, "Bader_charge_e": 0.62, "Löwdin_charge_e": 0.4, "H–O": {"length_Å": 0.975, "ICOHP_eV": -8.94, "ICOBI": 0.74}}], "lowest_and_highest_added_atom_over_the_starting_top_Å": [-1.62, 3.69], "mean_distance_to_the_nearest_like_added_atom_Å": {"H": 2.66, "Br": 3.51}, "the_surface's_atoms": [{"atoms": "4 Hf, bonded to 1 Br of the added atoms", "rise_Å": -0.03, "Bader_charge_e": [2.67, 2.66], "change_of_Löwdin_charge_e": -0.12, "back_bonds_an_atom": {"before": 5.8, "kept": 5.5, "broken": 0.2, "new": {"O": 0.2}}, "kept_back_bonds": {"to": "O", "length_Å": [2.138, 2.136], "ICOHP_eV": [-4.74, -4.53], "ICOBI": [0.605, 0.549]}}, {"atoms": "1 Hf, bonded to 2 Br of the added atoms", "rise_Å": 0.16, "Bader_charge_e": [2.65, 2.66], "change_of_Löwdin_charge_e": -0.1, "back_bonds_an_atom": {"before": 5.0, "kept": 5.0}, "kept_back_bonds": {"to": "O", "length_Å": [2.046, 2.153], "ICOHP_eV": [-5.66, -4.45], "ICOBI": [0.724, 0.557]}}, {"atoms": "1 Hf, bonded to 3 Br of the added atoms", "rise_Å": -0.32, "Bader_charge_e": [2.66, 2.64], "change_of_Löwdin_charge_e": -0.12, "back_bonds_an_atom": {"before": 5.0, "kept": 3.0, "broken": 2.0, "new": {"O": 1.0}}, "kept_back_bonds": {"to": "O", "length_Å": [2.099, 2.064], "ICOHP_eV": [-4.96, -5.4], "ICOBI": [0.619, 0.675]}}, {"atoms": "1 lifted Hf, bonded to 4 Br of the added atoms", "rise_Å": 2.99, "Bader_charge_e": [2.67, 2.45], "change_of_Löwdin_charge_e": -0.34, "back_bonds_an_atom": {"before": 6.0, "kept": 1.0, "broken": 5.0, "new": {"O": 1.0}}, "kept_back_bonds": {"to": "O", "length_Å": [1.97, 2.101], "ICOHP_eV": [-6.98, -4.62], "ICOBI": [0.946, 0.595]}}, {"atoms": "5 O, bonded to 1 H of the added atoms", "rise_Å": 0.1, "Bader_charge_e": [-1.33, -1.33], "change_of_Löwdin_charge_e": 0.02, "back_bonds_an_atom": {"before": 2.6, "kept": 2.2, "broken": 0.4, "new": {"Hf": 0.2}}, "kept_back_bonds": {"to": "Hf", "length_Å": [2.135, 2.232], "ICOHP_eV": [-5.11, -3.61], "ICOBI": [0.672, 0.425]}}, {"atoms": "2 O, bonded to 2 H of the added atoms", "rise_Å": 0.7, "Bader_charge_e": [-1.28, -1.23], "change_of_Löwdin_charge_e": 0.05, "back_bonds_an_atom": {"before": 2.0, "kept": 0.5, "broken": 1.5, "new": {"Hf": 0.5}}, "kept_back_bonds": {"to": "Hf", "length_Å": [1.913, 2.243], "ICOHP_eV": [-8.1, -3.55], "ICOBI": [1.105, 0.398]}}], "broken_back_bonds_in_the_cell": 8}, "levels_eV": {"about": "The edges are the highest filled and lowest empty levels on the mesh, from the vacuum over the top face. The whole slab's are often states of its untreated back, so the upper half's take only levels with a third or more of their weight above about the starting slab's middle, and can jump by 1 eV or more as a level crosses that share. They are a thin slab's, which may be surface states, and aren't the bulk's ionisation energy or electron affinity.", "edges": {"r²SCAN+rVV10": {"before": {"whole_slab": [-7.07, -2.8], "upper_half": [-7.07, -2.8]}, "after": {"whole_slab": [-7.39, -3.4], "upper_half": [-7.39, -3.4]}}, "HSE06": {"before": {"whole_slab": [-7.76, -2.43], "upper_half": [-7.76, -2.43]}, "after": {"whole_slab": [-7.88, -3.0], "upper_half": [-7.88, -3.0]}}}, "rise_of_the_vacuum_level_over_the_held_atoms'_potential": {"r²SCAN+rVV10": 0.73, "RPBE": 0.77, "rev-vdW-DF2": 0.63, "HSE06": 0.75}}, "other_structures": {"others_that_r²SCAN+rVV10_relaxed_to_within_0.01_to_0.2_eV_a_cell": 2, "some_with_other_sites_or_bonds (which needn't be the next lowest)": [{"r²SCAN+rVV10_energy_above_this_one_eV_a_cell": 0.24, "added_atoms": "9 H bonded to 1 O; 5 Br bonded to 1 Hf; 2 Br bonded to 1 Hf, with at least one of those over 0.6 Å above it; 1 Br bonded to 2 Hf; 1 Br bonded to 2 Hf, with at least one of those over 0.6 Å above it. Broken bonds of the surface's own: 6. New ones: 2."}, {"r²SCAN+rVV10_energy_above_this_one_eV_a_cell": 0.67, "added_atoms": "9 H bonded to 1 O; 4 Br bonded to 1 Hf; 2 Br bonded to 2 Hf; 2 Br bonded to 2 Hf, with at least one of those over 0.6 Å above it; 1 Br held by hydrogen bonds alone. Broken bonds of the surface's own: 6. New ones: 2."}, {"r²SCAN+rVV10_energy_above_this_one_eV_a_cell": 0.88, "added_atoms": "8 H bonded to 1 O; 5 Br bonded to 2 Hf; 3 Br bonded to 1 Hf; 1 Br bonded to 1 H; 1 H bonded to 1 Br. Broken bonds of the surface's own: 8. New ones: 5."}]}, "structure": {"about": "Relaxed in r²SCAN+rVV10, in Cartesian Å, and without its 52 deepest atoms.", "cell": [[11.045, 0.0, 0.0], [-0.301, 10.819, 0.0], [0.0, 0.0, 31.0]], "added": ["Br 7.30 1.63 16.83", "Br 5.30 9.19 15.68", "Br 8.85 9.50 14.78", "H 5.44 2.40 14.61", "H 6.86 6.88 14.08", "Br 2.15 6.88 14.05", "H 8.19 7.66 13.89", "Br 2.67 3.03 13.61", "H 10.53 4.46 13.50", "Br 8.80 1.74 13.43", "Br 2.95 10.42 13.24", "H 9.10 3.94 13.14", "H 0.81 8.87 12.86", "Br 5.93 4.53 12.83", "H 5.81 9.66 12.58", "H 1.39 1.03 12.20", "Br 5.10 7.76 12.07", "H 4.17 5.19 11.52"], "others": ["Hf 6.99 0.23 14.79", "O 5.59 1.62 14.06", "O 7.67 6.89 13.56", "O 9.81 4.53 12.86", "O 6.23 10.56 12.71", "Hf 4.83 1.66 12.02", "O 0.83 8.68 11.91", "O 0.94 5.08 11.74", "O 9.38 6.86 11.53", "Hf 1.98 6.79 11.51", "Hf 7.38 6.50 11.37", "O 9.63 10.53 11.28", "O 1.50 1.20 11.25", "Hf 7.93 0.20 11.20", "Hf 1.95 3.44 11.08", "O 3.32 5.28 11.04", "O 6.51 1.88 11.04", "O 7.91 8.76 10.86", "O 8.26 4.73 10.73", "O 3.83 2.79 10.69", "Hf 10.25 5.16 10.69", "Hf 10.03 8.59 10.65", "Hf 2.33 10.04 10.61", "O 4.42 0.22 10.60", "O 0.00 3.14 10.27", "O 2.84 8.14 10.21", "O 8.83 1.75 10.14", "O 0.38 6.93 10.01", "Hf 10.72 1.09 9.94", "O 0.48 9.92 9.72", "Hf 7.41 3.19 9.60", "O 5.79 4.38 9.58", "O 6.69 10.47 9.53", "O 6.82 6.84 9.45", "O 2.06 4.09 9.12", "Hf 4.05 3.97 8.81", "Hf 7.33 8.69 8.77", "O 9.38 8.14 8.73", "O 10.33 5.06 8.67", "Hf 5.22 0.34 8.66", "O 2.83 10.20 8.56"]}, "run_times": ["r²SCAN+rVV10 relaxation of the starting surface in our DFT code, with other functionals' single points (93 atoms): 1,091 s on 16 vCPUs (AMD EPYC).", "r²SCAN+rVV10 relaxations of a gas in our DFT code, with other functionals' single points, 3 runs (2 to 5 atoms): 159 to 800 s each on 8 vCPUs (AMD EPYC).", "relaxations with the treatment undone, on the learned potential PET-MAD-S (1.6): 48 s on 16 vCPUs (AMD EPYC 9755).", "HSE06 single points in our DFT code, from r²SCAN+rVV10's states (93 atoms): 49 s on one H200.", "basin hopping on the learned potentials PET-MAD-XS and PET-MAD-S (1.6), 5 runs (111 atoms): 1,990 to 5,768 s each on 16 vCPUs (AMD EPYC, Intel Xeon).", "random changes to structures, with no calculation: 8 s on 4 vCPUs (AMD EPYC).", "relaxations with a learned potential, and not DFT, 5 runs (111 atoms): 2 to 29 s each on one shared H100.", "r²SCAN+rVV10 relaxations of a coverage's candidates in our DFT code, with other functionals' single points, 3 runs (111 atoms): 1,779 to 5,569 s each on 16 vCPUs (Intel Xeon, Intel Xeon 6975P-C).", "r²SCAN+rVV10 relaxations of the surfaces that products leave behind, in our DFT code, with other functionals' single points (106 atoms): 3,069 s on 16 vCPUs (AMD EPYC 9755).", "HSE06 single points in our DFT code, from r²SCAN+rVV10's states (111 atoms): 141 s on one H100."]}